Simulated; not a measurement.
{"formula": "Sr4GaTaO8", "space_group": "Cmmm", "property": "relaxed structure and formation energy", "method": {"name": "r²SCAN", "program": "dft", "known_error": "On oxides and halides in our tests, it missed measured formation enthalpies by 0.07 eV per atom and volumes by 1% on average. Its competing phases and elements may have used any of our builds. Put on one zero, their energies agreed within 0.13 meV per atom in nine of ten, but about one magnetic run in fifty ended in another state."}, "notes": ["A learned potential took the relaxation's first steps, and DFT finished it. No distortion of lower symmetry was looked for, except any that an order of spins or orbitals brings, so the crystal may be unstable against one.", "The values with spin–orbit coupling rest on a further run, with no atom moved. All the others leave it out.", "The hull is built from a list of measured and predicted phases of these elements, in the same method. Most of those were relaxed by a learned potential and then loosely by DFT, which in a few left the potential's cell as it was.", "In our tests the cohesive energies of 22 transition metals missed by 0.4 eV per atom on average, and a compound carries its elements' errors in proportion.", "A label such as Sr1 counts that element's sites, in the structure's order.", "Our list of phases has no other structure of this formula, so none was compared.", "In a wide-gap oxide of Ti, V, Nb, Ta, Mo or W, the gap in r²SCAN is typically 0 to 15% below the measured edge of absorption, by our tests."], "values": {"formation_energy_eV_per_atom": -3.043, "energy_above_hull_meV_per_atom": 0, "cohesive_energy_eV_per_atom": 5.95, "band_gap_eV": 4.12, "gap_is_direct": false, "least_direct_gap_eV": 4.36, "density_g_per_cm3": 6.21, "volume_Å3_per_atom": 13.93, "magnetic_order": "none", "formation_energy_with_spin_orbit_eV_per_atom": -3.042, "band_gap_with_spin_orbit_eV": 4.1, "least_direct_gap_with_spin_orbit_eV": 4.31, "dimensions_of_bonding": 3, "is_polar": false, "nearest_neighbours_Å": {"Ta–O": 1.96, "Ga–O": 1.98, "Sr–O": 2.43}, "neighbours": {"Sr1 and Sr2": "9 O at 2.43 to 2.79 Å", "Ga": "6 O (4 at 1.98 and 2 at 2.01 Å) [GaO₆ octahedron]", "Ta": "6 O (4 at 1.96 and 2 at 2.02 Å) [TaO₆ octahedron]", "O1": "1 Ga at 2.01 Å and 5 Sr (1 at 2.43, 2 at 2.78 and 2 at 2.79 Å)", "O2": "1 Ta at 2.02 Å and 5 Sr (1 at 2.47, 2 at 2.78 and 2 at 2.79 Å)", "O3": "1 Ta at 1.96 Å, 1 Ga at 1.98 Å (Ta–O–Ga 180°) and 4 Sr (2 at 2.68 and 2 at 2.72 Å)"}, "shortest_distances_of_other_pairs_Å": {"Sr–Ga": 3.32, "Sr–Ta": 3.33, "Sr–Sr": 3.65, "Ga–Ta": 3.93}, "lowest_mixture_of_other_formulas": [{"formula": "Sr2GaTaO6", "space_group": "I4/m", "share_of_atoms": 0.714, "formation_energy_eV_per_atom": -3.051, "structure_is_from": "the Materials Project"}, {"formula": "SrO", "space_group": "Fm-3m", "share_of_atoms": 0.286, "formation_energy_eV_per_atom": -2.976, "structure_is_from": "the Materials Project"}], "energy_above_that_mixture_meV_per_atom": -13}, "structure": {"cell": {"a": 5.564, "b": 12.619, "c": 5.555}, "sites": [["Sr", "4i", 0, 0.3515, 0], ["Sr", "4j", 0, 0.1446, 0.5], ["Ga", "2a", 0, 0, 0], ["Ta", "2c", 0.5, 0, 0.5], ["O", "4i", 0, 0.1589, 0], ["O", "4j", 0, 0.34, 0.5], ["O", "8o", 0.2508, 0, 0.2518]], "relaxed_in": "r²SCAN", "before_relaxation": {"source": "a guess, made by putting other elements into another crystal's structure, and relaxing or resizing it with learned potentials", "space_group": "Cmmm", "cell": {"a": 5.575, "b": 12.599, "c": 5.567}, "sites": [["Sr", "4i", 0, 0.3517, 0], ["Sr", "4j", 0, 0.1441, 0.5], ["Ga", "2a", 0, 0, 0], ["Ta", "2c", 0.5, 0, 0.5], ["O", "4i", 0, 0.1583, 0], ["O", "4j", 0, 0.3398, 0.5], ["O", "8o", 0.2515, 0, 0.2522]]}}, "notes_on_the_results": {"notes": ["Through its 9 O, Sr1 shares faces with 5 Sr, 2 Ga and 2 Ta, edges with 4 Sr, and corners with 8 Sr and 1 Ga. Through its 9 O, Sr2 shares faces with 5 Sr, 2 Ga and 2 Ta, edges with 4 Sr, and corners with 8 Sr and 1 Ta. Through its 6 O, Ga shares faces with 8 Sr, and corners with 2 Sr and 4 Ta. Through its 6 O, Ta shares faces with 8 Sr, and corners with 2 Sr and 4 Ga.", "The formation energy is relative to fcc Sr (ferromagnetic in r²SCAN, unlike the real metal; the moments lower that metal by about 8 meV per Sr atom), α-Ga, bcc Ta and O₂ molecules.", "The relaxed crystal is itself among the listed phases, one built by analogy with a form of Sr₄FeTaO₈.", "No moments survive from a start with parallel spins.", "The band gap is indirect, from the zone-boundary point k = (0, 1, 0.5) to the zone-boundary point k = (0, 0, 0.5). The least direct gap lies at the zone-boundary point k = (0, 1, 0). Here k is in the reciprocal axes of the conventional cell."]}, "run_times": {"relaxation_and_ground_state": ["The learned potential PET-MAD, first guess at the structure, which DFT may not use (14 atoms): 18 s on 4 vCPUs (AMD EPYC).", "r²SCAN single point, 3 runs (14 atoms): from 7 s (36 k-points) to 11 s (200 k-points) on 4 vCPUs (AMD EPYC), summing to 27 s.", "r²SCAN relaxation (14 atoms, 48 k-points, 6 steps): 13 s on 4 vCPUs (AMD EPYC).", "r²SCAN single point with band energies, 2 runs (14 atoms, 48 k-points): 10 s (bands at 60 k-points) and 12 s (bands at 37 k-points) on 4 vCPUs (AMD EPYC).", "r²SCAN+SOC single point with band energies (14 atoms, 36 k-points, bands at 9 k-points): 9 s on 16 vCPUs (AMD EPYC).", "Together these used 7.7 vCPU-minutes."]}}